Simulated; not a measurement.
{"formula": "MgTi2Co3", "space_group": "P4/mmm", "property": "optical response and colour of a metal", "method": {"name": "r²SCAN", "program": "dft", "known_error": "In our tests on 21 metals, its reflectance near 633 nm missed the measured one by 4 percentage points in the median, but by 19 to 28 in copper, TiN and AuAl₂, and in an earlier test by 38 in VN."}, "notes": ["The spectrum is that of independent particles, without local fields or spin–orbit coupling. The free electrons' damping isn't calculated, but taken as 0.1 eV. The transitions between bands are smeared by 0.1 eV, and their lifetimes, which would smooth peaks and dips, are left out.", "A reflectance is a flat surface's at normal incidence, and the colour is that of its mirror reflection in daylight. They and ε are means over polarisations. The film is free-standing and has that mean ε, and the sunlight is AM1.5G. The sphere is far smaller than the wavelength, and a value for a range is a mean over photon energy.", "These are the figures of the magnetic order that is given, and can change much with that order. The plasma energy and colour can be far off if the moments are false.", "The lowest plasmon is taken as the first energy at which ε₁ rises through zero with an ε₂ under 2, or under 5 if that zero is sharp. The strongest peak of energy loss can lie far higher. Over 8 eV ε₁ often grazes zero, so the plasmon can be many eV wide, and another zero could have counted. Its energy hasn't been tested against measurement.", "The remaining notes are on the crystal's structure and ground state.", "r²SCAN puts the magnetic metals Cr, Fe and Co too low in energy beside many of their compounds, so one that has been made can seem unstable, most of all where that element is among its competing phases.", "r²SCAN can give a metal moments that are too large, or that the real one lacks, and can choose the wrong order."], "structure": {"cell": {"a": 2.976, "c": 9.132}, "sites": [["Mg", "1a", 0, 0, 0], ["Ti", "2g", 0, 0, 0.3327], ["Co", "1d", 0.5, 0.5, 0.5], ["Co", "2h", 0.5, 0.5, 0.19]], "relaxed_in": "r²SCAN", "starting_structure": "a calculated one from the Open Quantum Materials Database"}, "values": {"unscreened_plasma_energy_of_free_electrons_eV": 4.24, "polarisation_of_plasmon_and_onset": "none, as they are those of the mean ε", "lowest_plasmon_eV": 15.56, "interband_onset_eV": null, "reflectance_percent": {"450 nm": 53, "550 nm": 53, "633 nm": 51, "650 nm": 51}, "permittivity_at_633_nm": {"ε1": 13, "ε2": 23}, "interband_ε2": {"0.5 eV": 35, "0.75 eV": 18, "1 eV": 14, "1.25 eV": 13, "1.5 eV": 14, "2 eV": 23, "3 eV": 23, "5 eV": 9.5}, "colour_CIELAB": {"L*": 77, "a*": 0, "b*": -1, "C*": 1}, "sunlight_absorbed_by_an_opaque_piece_percent": 47, "daylight_through_a_10_nm_film_percent": 18, "width_of_hyperbolic_range_eV": 0.0, "absorption_of_a_small_sphere_in_water_um2_per_um3": {"400 to 700 nm": 9.3, "700 to 1350 nm": 5.7}, "mean_interband_ε2_from_800_to_2500_nm": 17}, "ground_state": {"method": "r²SCAN", "program": "dft", "energy_above_hull_meV_per_atom": 20, "magnetic_order": "ferromagnetic"}, "notes_on_the_results": {"notes": ["The free electrons' plasma energy is 4.24 eV (4.2 across c and 4.3 along c). The mean ε₁ first rises through zero at 1.04 eV, but with an ε₂ of 15 that is too damped to count as a plasmon. The lowest zero that is sharp, or has little loss, is the plasmon at 15.56 eV.", "Up to 8 eV, the mean ε₂ of the transitions between bands has a local peak of 25 at 2.2 eV. It is already over 1 at 0.3 eV, the lowest energy that is looked at, so no onset is given. A clear window, in which it stays under 1 just above the plasmon, is looked for only where the plasmon lies under 5 eV.", "At 633 nm, depending on the polarisation, it reflects 52% across c and 49% along c, a contrast of 4 points by the unrounded values.", "Between 0.5 and 5 eV, a small sphere of it in water absorbs with its most prominent peak at 1.08 eV, where its cross-section for each volume is 7.3 μm² per μm³ and ε is −1.7 + 11i for the polarisation that absorbs most. By 5 eV that cross-section has risen further, to 53. The sphere's plasmon needs ε₁ near −3.5 and a small ε₂.", "From 3.08 eV to 3.71 eV, ε₁ is negative for one polarisation and positive for another, and that is the widest of several such stretches. But to count as hyperbolic it has to be larger in size than ε₂ in both, and no such range is 0.05 eV wide. Within that stretch it comes nearest at 3.40 eV, where ε is −3.8 + 21i across c and 1.7 + 19i along c."]}, "run_times": {"this_property": ["r²SCAN single point with independent-particle optics (6 atoms, 1,152 k-points, 51 empty bands, spin-polarised): 13 min on 4 vCPUs (AMD EPYC)."]}}